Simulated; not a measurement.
{"formula": "Sr2La2MgMnO8", "space_group": "C2/m", "property": "magnetic ordering temperature, exchange couplings and magnons", "method": {"name": "r²SCAN linear response, with a classical Monte Carlo", "program": "The DFT code and UppASD 6.0.2"}, "notes": ["The spins are turned slightly, with all the electrons free to relax, and the energy is mapped on E = −Σ J e·e over pairs of unit vectors, so a positive J favours parallel spins.", "The response leaves out the U with which the crystal was relaxed.", "The Curie–Weiss temperature is much rougher than an ordering temperature, and can have the wrong sign where couplings compete.", "A coupling's neighbours are the number of such pairs that an atom of its first site has, on average.", "With the same couplings, quantum spins S would have mean-field and Curie–Weiss temperatures (S + 1)/S times as large as these classical ones.", "The remaining notes are on the crystal's structure and ground state.", "In our tests on oxides, the gap in r²SCAN with a U missed measured ones by 0.5 eV on average, and was about as often too wide as too narrow.", "r²SCAN+U can choose the wrong magnetic order, or give one to a crystal that really has none."], "caution": "Some of these results are doubtful; see the notes after them.", "values": {"neel_temperature_K": null, "mean_field_temperature_K": 155, "curie_weiss_temperature_K": -173, "model_keeps_the_order": true, "magnon_bandwidth_meV": 26, "fastest_magnon_speed_km_per_s": 11, "mean_spins_with_what_they_induce_μB": {"Mn": 2.96}, "chief_couplings": [{"pair": "Mn–Mn", "distance_Å": 3.8, "neighbours": 1, "spins": "opposed", "J_meV": -19.1}, {"pair": "Mn–Mn", "distance_Å": 3.84, "neighbours": 2, "spins": "opposed", "J_meV": -11.7}, {"pair": "Mn–Mn", "distance_Å": 5.4, "neighbours": 2, "spins": "parallel", "J_meV": -0.8}, {"pair": "Mn–Mn", "distance_Å": 6.85, "neighbours": 4, "spins": "half opposed", "J_meV": 0.04}, {"pair": "Mn–Mn", "distance_Å": 7.68, "neighbours": 2, "spins": "parallel", "J_meV": -0.46}]}, "structure": {"cell": {"a": 13.156, "b": 3.84, "c": 15.395, "beta": 107.35}, "sites": [["Sr", "4i", 0.355, 0, 0.2145], ["Sr", "4i", 0.3566, 0, 0.964], ["La", "4i", 0.3624, 0, 0.7122], ["La", "4i", 0.3632, 0, 0.4648], ["Mg", "4i", 0.0058, 0, 0.6286], ["Mn", "4i", 0.0027, 0, 0.8772], ["O", "2a", 0, 0, 0], ["O", "2c", 0, 0, 0.5], ["O", "4i", 0.0008, 0, 0.7579], ["O", "4i", 0.155, 0, 0.1672], ["O", "4i", 0.1564, 0, 0.9162], ["O", "4i", 0.1764, 0, 0.4157], ["O", "4i", 0.1769, 0, 0.6646], ["O", "4i", 0.4972, 0, 0.6273], ["O", "4i", 0.4992, 0, 0.8759]], "relaxed_in": "r²SCAN+U (U = 1.7 eV on Mn)", "starting_structure": "a calculated one from the Alexandria database"}, "ground_state": {"method": "r²SCAN+U", "program": "dft", "energy_above_hull_meV_per_atom": 24, "magnetic_order": "antiferromagnetic"}, "notes_on_the_results": {"notes": ["In this calculation it is an insulator.", "All of one atom's couplings add up to: Mn +39.9 meV. In such a sum each counts as positive where it favours this order. The model fades them out between 7 and 14 Å, and each sum is of the faded ones, though the chief couplings are given whole. In the model, parallel spins lie 42 meV per spin above this order, with the structure held.", "This order isn't quite stable in the model, but cooling it in UppASD finds nothing that is lower by a thousandth of its energy.", "In a classical Monte Carlo (UppASD) it orders at 6.6 K, against 155 K in mean field. Its couplings of over a twentieth of the strongest join the spins only into chains. The Monte Carlo's figure then rests on what little holds the order together, and on the shape of the sample that was simulated, so it isn't given as a value. Whether and where the real crystal orders would also depend on quantum fluctuations and on the anisotropy, which is left out.", "The magnons are from linear spin-wave theory without anisotropy. The long waves' speed in the slowest direction couldn't be settled.", "The response is on a k-mesh of 30 points, with a smearing of 0.05 eV.", "For Cr, Mn, Fe and Ni, r²SCAN's couplings are usually too strong (judging by Alaei et al., arXiv:2504.15764). Classical spins order too low, which partly hides that in the temperature.", "The remaining notes are on the crystal's structure and ground state.", "The crystal lies 24 meV per atom above another structure of this formula, one from the Materials Project in space group Pmm2."]}, "run_times": {"this_property": ["r²SCAN single point (56 atoms, 24 k-points, spin-polarised, light settings): 23 s on 16 vCPUs (AMD EPYC).", "r²SCAN single point with exchange couplings (56 atoms, 30 k-points, spin-polarised): 14 min on 16 vCPUs (Intel Xeon).", "UppASD, classical Heisenberg Monte Carlo temperature scan with the model's ground state and spin waves (4 spins and 110 couplings per cell, supercells of some thousands of spins): 2.9 min on 2 vCPUs (AMD EPYC).", "Together these used 4.0 vCPU-hours."]}}